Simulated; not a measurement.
{"formula": "Hf4SnC2Te", "space_group": "P-6m2", "property": "optical response and colour of a metal", "method": {"name": "r²SCAN", "program": "dft", "known_error": "In our tests on 21 metals, its reflectance near 633 nm missed the measured one by 4 percentage points in the median, but by 19 to 28 in copper, TiN and AuAl₂, and in an earlier test by 38 in VN."}, "notes": ["The spectrum is that of independent particles, without local fields or spin–orbit coupling. The free electrons' damping isn't calculated, but taken as 0.1 eV. The transitions between bands are smeared by 0.1 eV, and their lifetimes, which would smooth peaks and dips, are left out.", "A reflectance is a flat surface's at normal incidence, and the colour is that of its mirror reflection in daylight. They and ε are means over polarisations. The film is free-standing and has that mean ε, and the sunlight is AM1.5G. The sphere is far smaller than the wavelength, and a value for a range is a mean over photon energy.", "The lowest plasmon is taken as the first energy at which ε₁ rises through zero with an ε₂ under 2, or under 5 if that zero is sharp. The strongest peak of energy loss can lie far higher. Over 8 eV ε₁ often grazes zero, so the plasmon can be many eV wide, and another zero could have counted. Its energy hasn't been tested against measurement."], "structure": {"cell": {"a": 3.431, "c": 13.722}, "sites": [["Hf", "2g", 0, 0, 0.3437], ["Hf", "2h", "1/3", "2/3", 0.171], ["Sn", "1a", 0, 0, 0], ["C", "2i", "2/3", "1/3", 0.2569], ["Te", "1d", "1/3", "2/3", 0.5]], "relaxed_in": "r²SCAN", "starting_structure": "a calculated one from the Open Quantum Materials Database"}, "values": {"unscreened_plasma_energy_of_free_electrons_eV": 4.36, "least_unscreened_plasma_energy_over_polarisations_eV": 2.13, "polarisation_of_plasmon_and_onset": "across c", "lowest_plasmon_eV": 18.9, "interband_onset_eV": null, "reflectance_percent": {"450 nm": 42, "550 nm": 44, "633 nm": 50, "650 nm": 51}, "permittivity_at_633_nm": {"ε1": -0.43, "ε2": 13}, "interband_ε2": {"0.5 eV": 30, "0.75 eV": 36, "1 eV": 33, "1.25 eV": 26, "1.5 eV": 19, "2 eV": 12, "3 eV": 12, "5 eV": 11}, "plasmonic_quality_−ε1/ε2_at_633_nm": 0.03, "colour_CIELAB": {"L*": 73, "a*": 2, "b*": 3, "C*": 4}, "sunlight_absorbed_by_an_opaque_piece_percent": 46, "daylight_through_a_10_nm_film_percent": 34, "width_of_hyperbolic_range_eV": 0.0, "absorption_of_a_small_sphere_in_water_um2_per_um3": {"400 to 700 nm": 17, "700 to 1350 nm": 6.0}, "mean_interband_ε2_from_800_to_2500_nm": 29}, "ground_state": {"method": "r²SCAN", "program": "dft", "energy_above_hull_meV_per_atom": 51, "magnetic_order": "none"}, "notes_on_the_results": {"notes": ["The free electrons' plasma energy is 4.36 eV (5.1 across c and 2.1 along c). The plasmon is given for light polarised across c, where the crystal conducts best. That polarisation's ε₁ first rises through zero at 2.31 eV, but with an ε₂ of 11 that is too damped to count as a plasmon. The lowest zero that is sharp, or has little loss, is the plasmon at 18.90 eV.", "Up to 8 eV, the mean ε₂ of the transitions between bands has local peaks of 36 at 0.8 eV and 13 at 4.7 eV. For light polarised across c, the ε₂ of the transitions between bands is already over 1 at 0.3 eV, the lowest energy that is looked at, so no onset is given. A clear window, in which it stays under 1 just above the plasmon, is looked for only where the plasmon lies under 5 eV.", "At 633 nm, by axis, ε is −4.6 + 14i across c and 8.0 + 11i along c. Depending on the polarisation, it reflects 56% across c and 39% along c, a contrast of 17 points.", "The absorption of a small sphere of it in water has no strong, clear peak between 0.5 and 5 eV, but rises to 47 μm² per μm³ by 5 eV. The sphere's plasmon needs ε₁ near −3.5 and a small ε₂.", "From 0.3 eV, the lowest energy that is looked at, to 2.31 eV, ε₁ is negative for one polarisation and positive for another, and that is the widest of several such stretches. But to count as hyperbolic it has to be larger in size than ε₂ in both, and no such range is 0.05 eV wide. Within that stretch it comes nearest at 1.84 eV, where ε is −6.5 + 16i across c and 6.7 + 12i along c."]}, "run_times": {"this_property": ["r²SCAN single point with independent-particle optics (8 atoms, 676 k-points, 135 bands, k·p interpolation between the k-points): 1.7 min on 4 vCPUs (AMD EPYC)."]}}